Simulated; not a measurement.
{"formula": "Cu2O", "space_group": "Cmcm", "property": "thermal expansion", "method": {"name": "harmonic phonons by finite displacements in r²SCAN", "program": "Our DFT code for the forces and phonopy 4.13 for the interpolation, with our own scripts for the force constants and sums", "known_error": "In our tests of r²SCAN, 11 of 136 crystals with a measured structure had an imaginary mode, and in 7 crystals whose lowest mode was at 20i to 73i cm⁻¹, VASP's lay within 9 cm⁻¹ of it."}, "notes": ["Wavevectors q are in the reciprocal axes of the conventional cell. After ≡ comes the shortest equivalent one.", "The remaining notes are on the crystal's structure and ground state.", "r²SCAN binds monovalent Cu in oxides too weakly against divalent Cu and the metal, by about 0.1 eV for each Cu atom in our test against measurement. So it makes Cu₂O unstable against CuO and Cu, though the real one is stable.", "r²SCAN puts Cu's and Ag's filled d levels too high, so such a compound's gap is typically 0.8 to 1.5 eV too narrow, and can close."], "caution": "The crystal's structure or ground state is in some doubt; see the notes after the results.", "values": {"mean_linear_expansion_at_300_K_1e-6_per_K": null}, "structure": {"cell": {"a": 3.692, "b": 7.215, "c": 5.888}, "sites": [["Cu", "4a", 0, 0, 0], ["Cu", "4c", 0, 0.311, 0.25], ["O", "4c", 0, 0.8437, 0.25]], "relaxed_in": "r²SCAN", "starting_structure": "a calculated one from the Open Quantum Materials Database"}, "ground_state": {"method": "r²SCAN", "program": "our DFT code", "energy_above_hull_meV_per_atom": 120, "magnetic_order": "none"}, "notes_on_the_results": {"notes": ["No expansion was calculated, since the quasi-harmonic approximation needs every phonon to be real.", "There are imaginary modes at 2 of the 14 wavevectors that were calculated. The lowest calculated mode is 23i cm⁻¹ at the zone-boundary point q = (1, 0, 0) ≡ (0, 1, 0). It has 87% of its kinetic energy on Cu and 13% on O, and moves the atoms mostly along a. So the crystal would probably distort at 0 K, unless zero-point motion prevents it. Heat can make such a structure stable, which harmonic phonons can't show.", "The remaining notes are on the crystal's structure and ground state.", "Another structure of this formula, a measured one (COD 9007497) in space group Pn-3m, lies 93 meV per atom below the crystal."]}, "run_times": {"this_property": ["Our DFT code, r²SCAN single point, 65 runs: from 10 s (6 atoms, 768 k-points) to 57 s (24 atoms, 192 k-points) on 16 vCPUs, summing to 38 min.", "Our DFT code, r²SCAN DFPT permittivity and Born charges with their ground state (6 atoms, 400 k-points, further k-points of its own for the field's response): 24 s on 16 vCPUs (AMD EPYC).", "phonopy, phonon spectrum and thermal properties from given force constants (6 atoms): 2 s on 4 vCPUs (AMD EPYC).", "phonopy, phonon density of states from given force constants (6 atoms): 1 s on 4 vCPUs (AMD EPYC).", "Together these used 10 vCPU-hours."]}}